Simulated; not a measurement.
{"formula": "PdCu6Zn", "space_group": "P-6m2", "property": "electric field gradients and quadrupole couplings", "method": {"name": "r²SCAN", "program": "our DFT code", "known_error": "In our tests on 74 crystals, 83 quadrupole couplings of various elements lay typically 10% from the measured ones, and within 25% four times in five, though small ones can be far off."}, "notes": ["The gradients are for atoms at rest. Vzz is the tensor's principal value of largest size. A coupling is the size of eQVzz/h, for the isotope's tabulated quadrupole moment Q (Stone, IAEA, INDC(NDS)-0833, 2021). A site's number counts its element's sites in the structure's order.", "The gradient at Pd is what is left of large parts that cancel. In our repeats of gradients over 0.3 × 10²¹ V/m² that passed our other checks, our DFT code's and VASP's sizes differed by over a quarter at 3 of 36 sites of Pd and 12 of 55 of Pt."], "caution": "Some of these results are doubtful; see the notes after them.", "structure": {"cell": {"a": 5.167, "c": 4.21}, "sites": [["Pd", "1a", 0, 0, 0], ["Cu", "3j", 0.5014, 0.4986, 0], ["Cu", "3k", 0.8297, 0.1703, 0.5], ["Zn", "1d", "1/3", "2/3", 0.5]], "relaxed_in": "r²SCAN", "starting_structure": "a calculated one from the Alexandria database"}, "values": {"sites": {"Pd": {"Vzz_1e21_V_per_m2": 0.78, "asymmetry": 0.0, "isotope": "105Pd", "quadrupole_coupling_size_MHz": 12.4, "highest_NQR_line_MHz": 3.71}, "Cu1": {"Vzz_1e21_V_per_m2": -2.2, "asymmetry": 0.06, "Vzz_axis": "at right angles to c (towards a neighbouring Pd)", "isotope": "63Cu", "quadrupole_coupling_size_MHz": 11.7, "highest_NQR_line_MHz": 5.87}, "Cu2": {"Vzz_1e21_V_per_m2": 1.85, "asymmetry": 0.59, "Vzz_axis": "at right angles to c (towards a neighbouring Zn)", "isotope": "63Cu", "quadrupole_coupling_size_MHz": 9.83, "highest_NQR_line_MHz": 5.19}, "Zn": {"Vzz_1e21_V_per_m2": 0.44, "asymmetry": 0.0, "isotope": "67Zn", "quadrupole_coupling_size_MHz": 1.31, "highest_NQR_line_MHz": 0.392}}}, "ground_state": {"method": "r²SCAN", "program": "our DFT code", "energy_above_hull_meV_per_atom": 76, "magnetic_order": "none"}, "notes_on_the_results": {"notes": ["By Löwdin's projections, Cu1's d orbitals hold 9.80 electrons, and dxy + dx²−y² − (dxz + dyz)/2 − dz² is +0.01, with z along the axis of Vzz; Cu2's d orbitals hold 9.81 electrons, and dxy + dx²−y² − (dxz + dyz)/2 − dz² is 0.00, with z along the axis of Vzz. These counts move charge from anions to cations, so they compare only between sites with like neighbours, and to about 0.03 electron. A positive imbalance makes Vzz more positive, but uneven p orbitals, which aren't counted, often outweigh it.", "At Pd and Zn, a coarser mesh of k-points may change the gradient by up to a quarter, or by 0.04 × 10²¹ V/m² where it is small."]}, "run_times": {"this_property": ["Our DFT code, r²SCAN single point with electric field gradients (8 atoms, 5,120 k-points): 70 s on 16 vCPUs (Intel Xeon).", "Our DFT code, r²SCAN single point with electric field gradients (8 atoms, 2,160 k-points): 69 s on 4 vCPUs (Intel Xeon).", "Our DFT code, r²SCAN single point (8 atoms, 1,200 k-points): 68 s on 4 vCPUs (Intel Xeon).", "Together these used 28 vCPU-minutes."]}}